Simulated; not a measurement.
{"subject": "InGaZnO₄ with Hf on 4% of the Ga sites (4.9×10²⁰ cm⁻³)", "series": ["Dopants on 4% of the Ga sites of InGaZnO₄ (4.9×10²⁰ cm⁻³)", "Hf on Ga in InGaZnO₄"], "host": {"name": "InGaZnO₄", "space_group": "R3m", "conventional_vectors_ang": {"a": [-1.655, 2.867, 0.0], "b": [3.311, 0.0, 0.0], "c": [0.0, 0.0, -25.765]}, "about": "Its lattice was relaxed beforehand in our DFT code, with r²SCAN. It's a crystal with its Ga and Zn in separate layers. Real IGZO has those mixed, and in transistors is mostly amorphous.", "conduction_edge_at": "Γ", "valence_edge_at": "0.33 of the way from Γ to Z"}, "cell": {"about": "One neutral dopant in a periodic cell with the undoped lattice, so the dopants form an ordered array, all of them substitutional, with no pairs, clusters or compensating defects. It doesn't show whether so much can be dissolved, or how much of it would be active in a real sample. In particular, one neutral dopant can't form a negative DX centre by taking another's electron.", "formula": "Zn25In25Ga24O100Hf", "nearest_dopants_apart_ang": 12.8, "vectors_ang": [[0.0, -9.557, -8.588], [8.277, -4.779, 8.588], [-8.277, -4.779, 8.588]]}, "structure": {"method": "r²SCAN in VASP 6.6.1 (our patched build), on a k-mesh of 3×3×3, through Γ, with our own optimiser. PBEsol first relaxed 6 starts with no symmetry in a cell of 63 atoms: the dopant on its site, with its neighbours moved out or in, with a bond broken in either of two ways, and shaken. r²SCAN then relaxed the lowest few there, each with the symmetry that it nearly had, and the best once more with no symmetry and a bond stretched. The lowest, and up to three others that might be lower at this concentration, were then relaxed in this cell. A form with less symmetry is taken only if it's lower by about 0.03 eV. In r²SCAN, a dopant whose valence differs from the replaced atom's began with a moment, and unless one is given lost it, or was lower without it. A hybrid's own relaxation, which wasn't run, might trap a carrier that this leaves free.", "site": "Ga site, beside 5 O", "point_group": "3m", "keeps_the_site's_symmetry": true, "dopant's_move_ang": 0.02, "bonds_ang": ["O 1.972", "O 1.972", "O 1.972", "O 2.044", "O 2.054"], "the_replaced_atom's_bonds_ang": ["O 1.911", "O 1.911", "O 1.911", "O 1.954", "O 1.971"], "atoms_near_the_dopant_ang": ["Hf 0.000 0.000 0.000", "O -1.708 0.986 0.010", "O 1.708 0.986 0.010", "O 0.000 -1.972 0.010", "O 0.000 0.000 2.043", "O 0.000 0.000 -2.054", "Zn -1.707 0.985 -2.583", "Zn 1.707 0.985 -2.583", "Zn 0.000 -1.971 -2.583", "Ga 3.370 -0.007 0.027", "Ga -3.370 -0.007 0.027", "Ga -1.691 -2.915 0.027", "Ga 1.691 -2.915 0.027", "Ga 1.679 2.922 0.027", "Ga -1.679 2.922 0.027", "In -1.675 0.967 3.116", "In 1.675 0.967 3.116", "In 0.000 -1.934 3.116", "O -3.313 -1.913 0.002", "O 3.313 -1.913 0.002", "O 0.000 3.826 0.002", "O 3.307 0.003 -1.943", "O -3.307 0.003 -1.943", "O -1.651 -2.865 -1.943", "O 1.651 -2.865 -1.943", "O 1.656 2.862 -1.943", "O -1.656 2.862 -1.943", "O 3.299 0.007 1.975", "O -3.299 0.007 1.975", "O -1.644 -2.860 1.975", "O 1.644 -2.861 1.975", "O 1.655 2.854 1.975", "O -1.655 2.854 1.975"]}, "lattice_strain": {"method": "r²SCAN in VASP 6.6.1 (our patched build): the doped cell's stress, less the undoped cell's and corrected for the plane waves' cutoff and the forces left on its atoms, over the host's stiffness. This is the strain that would free the cell, to first order, averaged over the dopant's orientations. It includes the free carriers' own effect. The bands below are at the undoped lattice, and the gap's further change is the undoped host's under this strain, in r²SCAN.", "known_error": "Against measured lattices, for 17 dopants in Si, Ge, diamond, GaAs, GaSb and two oxides, the median error in the strain over the dopants' density was 0.25 Å³, or 9%, with every sign right, which passed our check. In those oxides, Nb's in SrTiO₃ was 1% too large, and Sn's in In₂O₃ 37% too small. It has no layered host.", "mean_linear_strain_percent": 0.208, "by_axis_percent": {"across c": 0.212, "along c": 0.201}, "linear_strain_over_the_dopants'_density_ang3": 4.24, "gap's_further_change_eV": -0.024}, "bands": {"method": "Each method is a self-consistent run in VASP 6.6.1 (our patched build) on the structure above, with a Gaussian smearing of 0.08 eV and no spin–orbit coupling. Our own script unfolds its orbitals by projecting them on the host's Bloch states. A doped cell's band edge is where most of the weight of the host's edge state has gone, so the dopant's own states may lie in the gap beyond it. Where the dopant splits degenerate states, an edge or valley is the mean of those that fold onto one k-point of the cell. Changes are from the same cell with no dopant, and an edge's own shift is against the mean potential at the cores of the host's atoms beyond the dopant's neighbours. A share on an atom is that of the weight within all the atoms' spheres. Carriers count as free where over half of their orbital (or 35%, if that gives a whole number of them) lies on the host's few states nearest the edge, or nearly all on its nearest dozen, and the edge itself holds some. Two filled orbitals that share one such state evenly count as one. The plane waves reach 430 eV, with the PAW files Ga_d_GW, Hf_pv, In_d_GW, O_GW and Zn_GW. The undoped host's Fermi surface for that many carriers comes from fine k-meshes of its primitive cell, in the same method, at 0 K, and gives the rigid bands' values. The unfolded band's shift and slope at one pair of k-points then give the values with the dopant, and those with the same carriers in a uniform background in its place. Those points lie away from the array's Bragg planes, on HSE06's surface for the nearest of 0.5, 1, 2 or 3 carriers in the cell. An ordered array also slows an orbital just by mixing in the host's states that it folds nearby, as a random alloy wouldn't. So the slope is divided by that which the same mixture of up to 14 of the nearest would have in the rigid bands. The Fermi level and the edges keep the array's repulsion between those states, except among nearly level ones, whose mean is taken. The optical mass is ne²/ε₀ωp², with ωp unscreened, so a measured plasma edge lies lower by about √ε∞. It has no enhancement by phonons. None of these functionals has the carriers' dynamical screening, which narrows a real doped crystal's gap, and only the hybrid has part of their exchange. The absorption edge is the lowest vertical transition that the carriers don't block, whether or not it's allowed, with no excitons or band tails. The band that holds no carriers is taken to shift as its edge does. The array folds host states near the conduction edge onto each other, and the dopant's self-consistent potential mixes them. The scattering potential is the root-mean-square matrix element between those that first become nearly level, about 0.80 eV from the edge and 0.50 Å⁻¹ apart, times the cell's volume. Where a second band is nearly level at the same wavevector, the mean includes the element with it too, which may be zero by symmetry. In the Born approximation the rate of scattering between them goes as its square. It isn't a mobility, and says nothing of scattering between other states. It's left out where the dopant mixes them strongly with further levels. Levels are from the doped cell's valence edge, and their ranges are over the k-points that were run. The dopant's own are the states with over a quarter of their weight on it, within the energies that were looked at.", "known_error": "The masses missed our check against measured plasma energies: for 10 pairs of host and dopant, HSE06's median error was 32%, and the meta-GGAs' 19 to 34%. In HSE06, Mo in In₂O₃ got no mass, and counts as a miss. P in Ge was within 1%, Sn in In₂O₃ about 10% too light, C in GaAs 45% too heavy, and Nb in SrTiO₃ 65% too light. Two labs' masses for Al in ZnO themselves differ by a factor of 1.8. The rise of the absorption edge, or of the Fermi level over the valence edge, missed our check: for 10 donors in oxides and GaN, HSE06's was always above the measured one, by a median of 0.24 eV, or 82%, and the meta-GGAs' by 0.23 to 0.29 eV. It had the right order in 39 of the 41 pairs of one lab's samples that differ by over 0.05 eV. The gap's narrowing by carriers missed our check: for Si in β-Ga₂O₃ and Zn in GaAs, HSE06 gave only about 12% of that inferred from measurements, and the meta-GGAs about 5%. In our tests on F in ZnO and Al in Si, a cutoff of 620 eV with finer grids moved the meta-GGAs' change of gap, Fermi level and mass by at most 1%. For Al in 54 atoms of Si, a finer k-mesh moved HSE06's by 3%, 1% and under 1%. The array's shape matters. For 147 dopants in two shapes of cell, scaled to one concentration, r²SCAN's change of gap differed by a median of 0.012 eV (28% of it), and for one in ten by over 0.04 eV, or more than its own size. Between two shapes of cell, for 120 donors and acceptors in r²SCAN, the dopant's effect on the Fermi level differed by a median of 0.006 eV (2% of its depth), and for one in ten by over 0.04 eV (9%). Its effect on the mass differed by under 4% of the mass for nine in ten.", "r²SCAN, a meta-GGA": {"k_mesh": "3×3×3, through Γ", "spin": "It was run without spin.", "outcome": "Each dopant gives 1 free electron to the host's conduction band, or 4.9×10²⁰ cm⁻³.", "undoped_gap_eV": 1.749, "gap_change_eV": 0.027, "conduction_edge": {"shift_eV": 0.012, "weight_kept_percent": 99, "on_the_dopant_percent": 0.4}, "valence_edge": {"shift_eV": -0.015, "weight_kept_percent": 97, "on_the_dopant_percent": 0.1}, "free_electrons": {"with_the_dopant": {"fermi_level_above_the_conduction_edge_eV": 0.775, "fermi_level_above_the_valence_edge_eV": 2.551, "absorption_edge's_rise_eV": 0.805, "optical_mass_in_electron_masses": 0.359, "unscreened_plasma_energy_eV": 1.37}, "undoped_in_a_uniform_background": {"gap_change_eV": -0.001, "fermi_level_above_the_conduction_edge_eV": 0.789, "absorption_edge's_rise_eV": 0.791, "optical_mass_in_electron_masses": 0.353, "unscreened_plasma_energy_eV": 1.38}, "undoped_with_rigid_bands": {"fermi_level_above_the_conduction_edge_eV": 0.788, "absorption_edge's_rise_eV": 0.79, "optical_mass_in_electron_masses": 0.354, "optical_mass_by_axis": {"across c": 0.354, "along c": 0.354}, "unscreened_plasma_energy_eV": 1.38, "states_at_the_fermi_level_per_eV_cm3": 1.1e+21}}, "band_at_the_fermi_surface": {"slope_over_the_undoped_band's": 0.99, "with_only_the_seven_nearest_put_down_to_the_array": 0.99, "with_the_array's_own_slowing": 0.99, "weight_kept_percent": 99, "on_the_dopant_percent": 0.4, "on_the_replaced_atom_when_undoped_percent": 0.6}, "scattering_potential_for_electrons_eV_ang3": 8.0}, "TASK, a meta-GGA made for band gaps": {"k_mesh": "3×3×3, through Γ", "spin": "It was run without spin.", "outcome": "Each dopant gives 1 free electron to the host's conduction band, or 4.9×10²⁰ cm⁻³.", "undoped_gap_eV": 2.669, "gap_change_eV": 0.016, "conduction_edge": {"shift_eV": -0.005, "weight_kept_percent": 99, "on_the_dopant_percent": 0.4}, "valence_edge": {"shift_eV": -0.02, "weight_kept_percent": 97, "on_the_dopant_percent": 0.0}, "free_electrons": {"with_the_dopant": {"fermi_level_above_the_conduction_edge_eV": 0.706, "fermi_level_above_the_valence_edge_eV": 3.39, "absorption_edge's_rise_eV": 0.724, "optical_mass_in_electron_masses": 0.372, "unscreened_plasma_energy_eV": 1.35}, "undoped_in_a_uniform_background": {"gap_change_eV": -0.011, "fermi_level_above_the_conduction_edge_eV": 0.718, "absorption_edge's_rise_eV": 0.709, "optical_mass_in_electron_masses": 0.367, "unscreened_plasma_energy_eV": 1.36}, "undoped_with_rigid_bands": {"fermi_level_above_the_conduction_edge_eV": 0.714, "absorption_edge's_rise_eV": 0.716, "optical_mass_in_electron_masses": 0.369, "optical_mass_by_axis": {"across c": 0.366, "along c": 0.375}, "unscreened_plasma_energy_eV": 1.35, "states_at_the_fermi_level_per_eV_cm3": 1.2e+21}}, "band_at_the_fermi_surface": {"slope_over_the_undoped_band's": 0.99, "with_only_the_seven_nearest_put_down_to_the_array": 0.99, "with_the_array's_own_slowing": 0.99, "weight_kept_percent": 99, "on_the_dopant_percent": 0.4, "on_the_replaced_atom_when_undoped_percent": 0.8}, "scattering_potential_for_electrons_eV_ang3": 6.0, "dopant's_own_levels": [{"shell": "d", "lies": "in the conduction band", "mean_eV": 6.13, "range_eV": [5.93, 6.32], "filled_percent": 0, "on_the_dopant_percent": 43}], "energies_looked_at_eV": [-1.2, 6.2]}, "LAK, a meta-GGA made for gaps and bonding": {"k_mesh": "3×3×3, through Γ", "spin": "It was run without spin.", "outcome": "Each dopant gives 1 free electron to the host's conduction band, or 4.9×10²⁰ cm⁻³.", "undoped_gap_eV": 1.98, "gap_change_eV": 0.032, "conduction_edge": {"shift_eV": 0.016, "weight_kept_percent": 99, "on_the_dopant_percent": 0.5}, "valence_edge": {"shift_eV": -0.016, "weight_kept_percent": 97, "on_the_dopant_percent": 0.1}, "free_electrons": {"with_the_dopant": {"fermi_level_above_the_conduction_edge_eV": 0.749, "fermi_level_above_the_valence_edge_eV": 2.761, "absorption_edge's_rise_eV": 0.784, "optical_mass_in_electron_masses": 0.364, "unscreened_plasma_energy_eV": 1.36}, "undoped_in_a_uniform_background": {"gap_change_eV": 0.006, "fermi_level_above_the_conduction_edge_eV": 0.763, "absorption_edge's_rise_eV": 0.771, "optical_mass_in_electron_masses": 0.358, "unscreened_plasma_energy_eV": 1.37}, "undoped_with_rigid_bands": {"fermi_level_above_the_conduction_edge_eV": 0.762, "absorption_edge's_rise_eV": 0.764, "optical_mass_in_electron_masses": 0.359, "optical_mass_by_axis": {"across c": 0.357, "along c": 0.361}, "unscreened_plasma_energy_eV": 1.37, "states_at_the_fermi_level_per_eV_cm3": 1.2e+21}}, "band_at_the_fermi_surface": {"slope_over_the_undoped_band's": 0.99, "with_only_the_seven_nearest_put_down_to_the_array": 0.99, "with_the_array's_own_slowing": 0.99, "weight_kept_percent": 99, "on_the_dopant_percent": 0.4, "on_the_replaced_atom_when_undoped_percent": 0.7}, "scattering_potential_for_electrons_eV_ang3": 4.0}, "no_result": {"HSE06": "It wasn't run in this cell."}, "agreement": "The methods agree on the number of free carriers. At the undoped lattice the gap widens in r²SCAN, TASK and LAK. Against the rigid bands', the optical mass changes by no more than 8% in r²SCAN, TASK and LAK."}, "run_times": ["PBEsol relaxation of a doped cell in VASP, 6 runs (63 atoms): 485 to 1,662 s each on 8 vCPUs (AMD EPYC).", "r²SCAN relaxation of a doped cell in VASP, 8 runs (63 to 175 atoms): 340 to 14,586 s each on 32 vCPUs (AMD EPYC, Intel Xeon).", "r²SCAN bands of the doped cell in VASP (175 atoms): 5,122 s on 32 vCPUs (AMD EPYC).", "r²SCAN bands of the undoped cell in VASP (175 atoms): 2,347 s on 32 vCPUs (AMD EPYC).", "r²SCAN bands of the undoped cell with carriers in a uniform background in VASP (175 atoms): 4,016 s on 32 vCPUs (Intel Xeon).", "TASK bands of the doped cell in VASP (175 atoms): 5,598 s on 32 vCPUs (AMD EPYC).", "TASK bands of the undoped cell in VASP (175 atoms): 14,621 s on 32 vCPUs (AMD EPYC).", "TASK bands of the undoped cell with carriers in a uniform background in VASP (175 atoms): 7,512 s on 32 vCPUs (AMD EPYC).", "LAK bands of the doped cell in VASP (175 atoms): 4,625 s on 32 vCPUs (AMD EPYC).", "LAK bands of the undoped cell in VASP (175 atoms): 4,769 s on 32 vCPUs (AMD EPYC).", "LAK bands of the undoped cell with carriers in a uniform background in VASP (175 atoms): 3,983 s on 32 vCPUs (AMD EPYC).", "r²SCAN stress of the doped cell in VASP (175 atoms): 4,251 s on 32 vCPUs (Intel Xeon).", "r²SCAN stress of the undoped cell in VASP (175 atoms): 6,287 s on 32 vCPUs (AMD EPYC)."]}